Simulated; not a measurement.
{"formula": "Sc2Ni2Pd", "space_group": "P4/mbm", "property": "optical response and colour of a metal", "method": {"name": "r²SCAN", "program": "dft", "known_error": "In our tests on 21 metals, its reflectance near 633 nm missed the measured one by 4 percentage points in the median, but by 19 to 28 in copper, TiN and AuAl₂, and in an earlier test by 38 in VN."}, "notes": ["The spectrum is that of independent particles, without local fields or spin–orbit coupling. The free electrons' damping isn't calculated, but taken as 0.1 eV. The transitions between bands are smeared by 0.1 eV, and their lifetimes, which would smooth peaks and dips, are left out.", "A reflectance is a flat surface's at normal incidence, and the colour is that of its mirror reflection in daylight. They and ε are means over polarisations. The film is free-standing and has that mean ε, and the sunlight is AM1.5G. The sphere is far smaller than the wavelength, and a value for a range is a mean over photon energy.", "The lowest plasmon is taken as the first energy at which ε₁ rises through zero with an ε₂ under 2, or under 5 if that zero is sharp. The strongest peak of energy loss can lie far higher. Over 8 eV ε₁ often grazes zero, so the plasmon can be many eV wide, and another zero could have counted. Its energy hasn't been tested against measurement."], "structure": {"cell": {"a": 6.817, "c": 3.356}, "sites": [["Sc", "4g", 0.1794, 0.6794, 0], ["Ni", "4h", 0.3791, 0.8791, 0.5], ["Pd", "2b", 0, 0, 0.5]], "relaxed_in": "r²SCAN", "starting_structure": "a calculated one from the Alexandria database"}, "values": {"unscreened_plasma_energy_of_free_electrons_eV": 4.07, "least_unscreened_plasma_energy_over_polarisations_eV": 3.99, "polarisation_of_plasmon_and_onset": "none, as they are those of the mean ε", "lowest_plasmon_eV": 11.18, "interband_onset_eV": null, "reflectance_percent": {"450 nm": 51, "550 nm": 59, "633 nm": 62, "650 nm": 62}, "permittivity_at_633_nm": {"ε1": -7.6, "ε2": 22}, "interband_ε2": {"0.5 eV": 73, "0.75 eV": 49, "1 eV": 34, "1.25 eV": 30, "1.5 eV": 31, "2 eV": 20, "3 eV": 12, "5 eV": 8.4}, "plasmonic_quality_−ε1/ε2_at_633_nm": 0.35, "colour_CIELAB": {"L*": 81, "a*": 0, "b*": 7, "C*": 7}, "sunlight_absorbed_by_an_opaque_piece_percent": 38, "daylight_through_a_10_nm_film_percent": 25, "width_of_hyperbolic_range_eV": 0.0, "absorption_of_a_small_sphere_in_water_um2_per_um3": {"400 to 700 nm": 17, "700 to 1350 nm": 4.8}, "mean_interband_ε2_from_800_to_2500_nm": 41}, "ground_state": {"method": "r²SCAN", "program": "dft", "energy_above_hull_meV_per_atom": 94, "magnetic_order": "none"}, "notes_on_the_results": {"notes": ["The free electrons' plasma energy is 4.07 eV (4.0 across c and 4.2 along c). With the transitions between bands, the lowest plasmon lies at 11.18 eV, where the mean ε₁ rises through zero and ε₂, with the free electrons' part, is 1.4.", "The mean ε₂ of the transitions between bands is already over 1 at 0.3 eV, the lowest energy that is looked at, so no onset is given. A clear window, in which it stays under 1 just above the plasmon, is looked for only where the plasmon lies under 5 eV.", "At 633 nm, by axis, ε is −3.8 + 21i across c and −15 + 22i along c. Depending on the polarisation, it reflects 58% across c and 71% along c, a contrast of 12 points by the unrounded values.", "The absorption of a small sphere of it in water has no strong, clear peak between 0.5 and 5 eV, but rises to 64 μm² per μm³ by 5 eV. The sphere's plasmon needs ε₁ near −3.5 and a small ε₂.", "From 0.90 eV to 1.41 eV, ε₁ is negative for one polarisation and positive for another. But to count as hyperbolic it has to be larger in size than ε₂ in both, and no such range is 0.05 eV wide. Within that stretch it comes nearest at 1.16 eV, where ε is −14 + 26i across c and 12 + 39i along c."]}, "run_times": {"this_property": ["r²SCAN single point with independent-particle optics (10 atoms, 400 k-points, 200-point k-mesh for the optics, 176 bands, k·p interpolation between the k-points): 2.7 min on 4 vCPUs (Intel Xeon)."]}}